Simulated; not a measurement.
{"formula": "La11Ni4In9", "space_group": "Cmmm", "property": "relaxed structure and formation energy", "method": {"name": "r²SCAN", "program": "dft", "known_error": "On alloys and other crystals with few anions or none in our tests, it missed measured formation enthalpies by 0.05 eV per atom and volumes by 1.5% on average. Its competing phases and elements may have used one too. Put on one zero, their energies agreed within 0.13 meV per atom in nine of ten, but about one magnetic run in fifty ended in another state."}, "notes": ["A learned potential took the relaxation's first steps, and DFT finished it. No distortion of lower symmetry was looked for, except any that an order of spins or orbitals brings, so the crystal may be unstable against one.", "The hull is built from a list of measured and predicted phases of these elements, in the same method. Most of those were relaxed by a learned potential and then loosely by DFT, which in a few left the potential's cell as it was.", "In our tests the cohesive energies of 22 transition metals missed by 0.4 eV per atom on average, and a compound carries its elements' errors in proportion.", "The states at the Fermi level are averaged over about 0.1 eV.", "A label such as La1 counts that element's sites, in the structure's order.", "The formation energy is relative to double hcp La, ferromagnetic fcc Ni and tetragonal In.", "Our list of phases has no other structure of this formula, so none was compared."], "values": {"formation_energy_eV_per_atom": -0.584, "energy_above_hull_meV_per_atom": 0, "cohesive_energy_eV_per_atom": 4.06, "band_gap_eV": 0.0, "states_at_fermi_level_per_eV_per_atom": 0.61, "unenhanced_sommerfeld_coefficient_mJ_per_K2_per_mol_of_atoms": 1.44, "density_g_per_cm3": 7.1, "volume_Å3_per_atom": 27.23, "magnetic_order": "none", "dimensions_of_bonding": 3, "is_polar": false, "nearest_neighbours_Å": {"La–Ni": 2.85, "Ni–In": 2.97, "La–In": 3.31}, "neighbours": {"La1": "8 In at 3.38 Å and 4 La (2 at 3.63 and 2 at 3.85 Å) [cuboctahedron]", "La2": "4 Ni at 3.03 Å, 6 In (2 at 3.40 and 4 at 3.46 Å) and 6 La (2 at 3.85, 2 at 3.96 and 2 at 3.98 Å)", "La3": "8 In (4 at 3.40 and 4 at 3.65 Å) and 5 La (1 at 3.63, 2 at 3.74 and 2 at 3.85 Å)", "La4": "4 Ni at 3.09 Å, 6 In (2 at 3.42 and 4 at 3.47 Å) and 6 La (2 at 3.85, 2 at 3.94 and 2 at 3.98 Å)", "La5": "2 Ni at 2.85 Å (85° apart), 6 In (2 at 3.31, 2 at 3.33 and 2 at 3.64 Å) and 6 La at 3.61 to 3.96 Å", "Ni": "6 La (2 at 2.85, 2 at 3.03 and 2 at 3.09 Å) and 3 In (1 at 2.97, 1 at 3.10 and 1 at 3.30 Å)", "In1": "4 Ni at 3.30 Å and 8 La (4 at 3.40 and 4 at 3.42 Å)", "In2 and In3": "1 In at 3.02 to 3.09 Å, 1 Ni at 2.97 to 3.10 Å and 8 La at 3.31 to 3.65 Å"}, "shortest_distances_of_other_pairs_Å": {"Ni–Ni": 3.85}, "lowest_mixture_of_other_formulas": [{"formula": "La5Ni2In4", "space_group": "Pbam", "share_of_atoms": 0.917, "formation_energy_eV_per_atom": -0.573, "structure_is_by_analogy": true}, {"formula": "LaIn", "space_group": "I4/mmm", "share_of_atoms": 0.083, "formation_energy_eV_per_atom": -0.66, "structure_is_from": "our own calculations"}], "energy_above_that_mixture_meV_per_atom": -4}, "structure": {"cell": {"a": 15.075, "b": 22.534, "c": 3.848}, "sites": [["La", "2a", 0, 0, 0], ["La", "4g", 0.3139, 0, 0], ["La", "4i", 0, 0.161, 0], ["La", "4i", 0, 0.3747, 0], ["La", "8p", 0.2476, 0.17, 0], ["Ni", "8q", 0.1569, 0.3977, 0.5], ["In", "2c", 0.5, 0, 0.5], ["In", "8q", 0.1002, 0.2655, 0.5], ["In", "8q", 0.1527, 0.0686, 0.5]], "relaxed_in": "r²SCAN", "before_relaxation": {"source": "a calculated one from the Materials Project", "space_group": "Cmmm", "cell": {"a": 15.082, "b": 22.538, "c": 3.851}, "sites": [["La", "2a", 0, 0, 0], ["La", "4g", 0.3137, 0, 0], ["La", "4i", 0, 0.1615, 0], ["La", "4i", 0, 0.3752, 0], ["La", "8p", 0.2478, 0.1695, 0], ["Ni", "8q", 0.1558, 0.3974, 0.5], ["In", "2c", 0.5, 0, 0.5], ["In", "8q", 0.1003, 0.2658, 0.5], ["In", "8q", 0.1524, 0.0687, 0.5]]}}, "notes_on_the_results": {"notes": ["The relaxed crystal is itself among the listed phases, one from the Materials Project, and the Materials Project or the COD lists a sample in its space group.", "No lower state came from starting with parallel or opposed spins."]}, "run_times": {"relaxation_and_ground_state": ["The learned potential PET-OMat, first guess at the structure, which DFT may not use (24 atoms): 10 s on 4 vCPUs (AMD EPYC).", "r²SCAN single point (24 atoms, 18 k-points, spin-polarised): 1.7 min on 4 vCPUs (AMD EPYC).", "r²SCAN single point, 12 runs: from 14 s (24 atoms, 56 k-points, light settings) to 2.5 min (48 atoms, 40 k-points, spin-polarised, light settings) on 16 vCPUs, summing to 11 min.", "r²SCAN relaxation (24 atoms, 64 k-points, 5 steps): 32 s on 16 vCPUs (AMD EPYC).", "r²SCAN single point with band energies (24 atoms, 90 k-points, bands at 94 k-points): 64 s on 16 vCPUs (AMD EPYC).", "Together these used 3.4 vCPU-hours."]}}